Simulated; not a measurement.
{"formula": "Nb6Ir7Al16", "space_group": "Fm-3m", "property": "electric field gradients and quadrupole couplings", "method": {"name": "r²SCAN", "program": "dft", "known_error": "These runs use's own PAW data, which differ from the ground state's."}, "notes": ["The gradients are for atoms at rest. Vzz is the tensor's principal value of largest size. A coupling is the size of eQVzz/h, for the isotope's tabulated quadrupole moment Q (Stone, IAEA, INDC(NDS)-0833, 2021). A site's number counts its element's sites in the structure's order.", "Spin–orbit coupling is left out, which can move the gradients at and beside Ir. In our tests it moved some heavy elements' by next to nothing, and Bi's in Bi₂Se₃ by over half."], "caution": "Some of these results are doubtful; see the notes after them.", "values": {"sites": {"Nb": {"Vzz_1e21_V_per_m2": 7.18, "asymmetry": 0.0, "isotope": "93Nb", "quadrupole_coupling_size_MHz": 55.5, "highest_NQR_line_MHz": 9.26}, "Ir1": {"Vzz_1e21_V_per_m2": 0.0}, "Ir2": {"Vzz_1e21_V_per_m2": 5.62, "asymmetry": 0.59, "Vzz_axis": "along ⟨110⟩", "isotope": "191Ir", "quadrupole_coupling_size_MHz": 111, "highest_NQR_line_MHz": 58.5}, "Al1": {"Vzz_1e21_V_per_m2": -0.62, "asymmetry": 0.0, "isotope": "27Al", "quadrupole_coupling_size_MHz": 2.2, "highest_NQR_line_MHz": 0.659}, "Al2": {"Vzz_1e21_V_per_m2": 2.91, "asymmetry": 0.0, "isotope": "27Al", "quadrupole_coupling_size_MHz": 10.3, "highest_NQR_line_MHz": 3.09}}}, "structure": {"cell": {"a": 12.074}, "sites": [["Nb", "24e", 0.3167, 0, 0], ["Ir", "4a", 0, 0, 0], ["Ir", "24d", 0, 0.25, 0.25], ["Al", "32f", 0.1198, 0.1198, 0.1198], ["Al", "32f", 0.3377, 0.3377, 0.3377]], "relaxed_in": "r²SCAN", "starting_structure": "a guess, made by putting other elements into another crystal's structure, and relaxing or resizing it with learned potentials"}, "ground_state": {"method": "r²SCAN", "program": "dft", "energy_above_hull_meV_per_atom": 0, "magnetic_order": "none"}, "notes_on_the_results": {"notes": ["By Löwdin's projections in the DFT code, Ir2's d orbitals hold 8.18 electrons, and dxy + dx²−y² − (dxz + dyz)/2 − dz² is −0.06, with z along the axis of Vzz. These counts move charge from anions to cations, so they compare only between sites with like neighbours, and to about 0.03 electron. A positive imbalance makes Vzz more positive, but uneven p orbitals, which aren't counted, often outweigh it.", "The gradient at Ir2 is less sure than the known error says.", "At Nb, Al1 and Al2, a coarser mesh of k-points may change the gradient by up to a quarter, or by 0.04 × 10²¹ V/m² where it is small."]}, "run_times": {"this_property": ["r²SCAN single point with electric field gradients (29 atoms, 6×6×6 k-mesh): 44 s on 4 vCPUs (Intel Xeon).", "r²SCAN single point with electric field gradients on a coarser k-mesh as a check (29 atoms, 5×5×5 k-mesh): 11 s on 4 vCPUs (Intel Xeon).", "r²SCAN single point (29 atoms, 6×6×6 k-mesh): 9 s on 16 vCPUs (AMD EPYC).", "Together these used 6.1 vCPU-minutes."]}}